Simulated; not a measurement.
{"property": "adsorption energy", "adsorbate": "SiF4", "adsorbate_name": "silicon tetrafluoride", "adsorbate_formula": "F4Si", "surface": "bare Al(111)", "series": ["Adsorption of the compounds SiX4 on bare Al(111), changing the ligands", "Adsorption of SiF4 on the close-packed faces of bare metals, changing the metal"], "definition": "The energy of the slab with one adsorbate, less those of the relaxed clean slab and the free adsorbate, so that a negative one means binding. It has no zero-point, thermal or spin–orbit term.", "method": "Plane-wave PAW DFT, with a dipole correction and Gaussian smearing of 0.2 eV, extrapolated to none. r²SCAN+rVV10 relaxed the slabs at a cutoff of 570 eV with a shifted 2×2 mesh, and their energies are single points with a Γ-centred 3×3 mesh. rev-vdW-DF2 and vdW-DF2 each relaxed the lowest structure and its references again, with no search of its own (so a looser form may be lower in it) and with the slab scaled to its own lattice, at 510 eV (570 for vdW-DF2). The free adsorbate is in a box, at Γ with 0.01 eV of smearing. The DFT code's cutoffs are the middle of a smooth edge, and its single points have its search for lower electronic states. The slab's runs have no spin.", "slab": "The slab was cut from the bulk crystal, with 4 atomic layers. The lowest 2 are held at the bulk's places. Its cell has 64 Al, and one adsorbate on one side, which is 0.91 per nm².", "search": "The learned potential PET-MAD with D3 and another learned potential proposed poses from 208 starts and 48 further moves. DFT took a few steps in 10 trials, and went on to relax 6. The search was for the whole molecule, and didn't look for its reactions, whose products may lie much lower. Starts were put in contact, so a barrier may lie between the gas and a structure here.", "known_errors": "Against 16 measured energies of NH₃ and small organic molecules on Cu, Ag, Au and Pt, r²SCAN+rVV10 failed our check. It missed them by 0.22 eV on average (31% of their mean), always binding too strongly, and changes between like cases by 0.22 eV (42%). The other methods' errors in the energies were 11% in rev-vdW-DF2, 34% in vdW-DF2 and 55% in RPBE (4 cases). None of those adsorbates had F or Si. Against the RPA on its own structures, on Cu, Ru, Mo and TiN, r²SCAN+rVV10 bound molecules more strongly by 0.42 eV on average (44%, in 38 cases), and atoms and radicals by 0.45 eV (12%, in 17). rev-vdW-DF2 did so by 21% and 13%. In 70 random cases, two searches that were at least as thorough as this one differed by over 0.05 eV in five (by up to 1.2 eV, or about 50%), and in a sixth only one of them found a minimum with the molecule whole. So a lower structure is missed in a few per cent or more. In 25 cases, 1.3 to 2 times the area moved the energy by 0.02 eV on average (1%), and 0.19 at most. On ten metallic faces two more held layers moved CO's and O's energies by 0.06 eV on average (2%), and by 0.13 at most.", "adsorption_energy_eV": {"r²SCAN+rVV10": -0.21, "rev-vdW-DF2": -0.19, "vdW-DF2": -0.22}, "agreement": "The 3 functionals agree on the sign. They span 0.03 eV, or 14% of r²SCAN+rVV10's value.", "in_r²SCAN+rVV10": {"geometry": {"about": "A bond here is a distance within 0.4 Å of the sum of two covalent radii, or 0.3 Å with H.", "binding": "No atom of it is within bonding distance of the surface, and it has no ordinary hydrogen bond.", "pair_that_comes_nearest_to_a_bond_ang": {"adsorbate F to surface Al": 3.45}, "height_of_its_lowest_F_over_the_outermost_Al_ang": 3.43, "its_most_changed_bonds_free_and_adsorbed_ang": {"Si–F": [[1.559, 1.561], [1.559, 1.561], [1.559, 1.561], [1.559, 1.559]]}, "largest_move_in_the_slab_but_for_H_ang": {"Al": 0.02}, "shortest_distance_to_its_periodic_images_ang": 8.73}, "parts_of_the_energy_eV": {"straining_the_slab": 0.0, "straining_the_adsorbate": 0.0, "joining_the_two_in_those_shapes": -0.21}, "rVV10's_term_within_the_whole_eV": -0.14, "bader_charges_e": {"warning": "Some basins in these runs were ill defined or lay off the nuclei, so these charges are less sure than usual.", "net_on_the_adsorbate's_atoms": -0.06}, "dipole_of_the_free_adsorbate_debye": 0.0, "work_function_clean_and_covered_eV": [4.17, 4.13], "vibrations": {"about": "Harmonic and unscaled. The slab is fixed. Modes against the surface are rough, and those under 100 cm⁻¹ aren't listed.", "free_per_cm": [1028, 1026, 1025, 790, 381, 380, 380, 260, 259], "adsorbed_per_cm": [1022, 1013, 1013, 784, 376, 376, 367, 257, 257], "change_of_zero_point_energy_on_adsorption_eV": 0.0}, "other_relaxed_structures": [{"binding": "2 of its F are each bonded to 1 Al of the surface; its Si is bonded to 1 Al of the surface.", "closest_bonds": ["adsorbate F (which had bonds to 1 Si) to surface Al, 1.83 Å", "adsorbate F (which had bonds to 1 Si) to surface Al, 1.85 Å"], "energy_from_the_same_zero_eV": 0.1}, {"binding": "It is split into F3Si (bonded to the surface's Al) and F (bonded to the surface's Al). Within the adsorbate 1 Si–F bond opened.", "energy_from_the_same_zero_eV": -0.13}], "structure": {"about": "In Å, from the slab's nearest atom, with z along the outward normal.", "cell_ang": [[11.281, 0.0, 0.0], [-5.641, 9.77, 0.0], [0.0, 0.0, 24.0]], "adsorbate": ["Si 0.03 1.61 3.96", "F 0.02 0.13 3.45", "F 1.31 2.34 3.45", "F -1.25 2.35 3.46", "F 0.03 1.60 5.52"], "nearest_atoms_of_the_slab": ["Al 0.00 0.00 0.00", "Al 1.41 2.44 0.00", "Al -1.41 2.44 0.00", "Al 2.82 0.00 0.02", "Al -2.82 0.00 0.02", "Al 0.00 4.88 0.02", "Al 1.41 -2.44 0.02", "Al 4.23 2.44 0.02", "Al -1.41 -2.44 0.01", "Al 2.82 4.89 0.01"]}}, "as_the_other_functionals_relaxed_it": {"rev-vdW-DF2": {"lattice_longer_by_percent": 1.3, "distance_from_its_F_to_Al_ang": 3.51}, "vdW-DF2": {"lattice_longer_by_percent": 2.6, "distance_from_its_F_to_Al_ang": 3.58}}, "orbital_levels_from_the_vacuum_eV": {"about": "An empty level within 1.2 eV of the vacuum is left out.", "r²SCAN+rVV10": {"free_adsorbate": {"highest_filled": -11.15}}}, "runs_below": "They are those on the slab with its adsorbate, and any that ran out of memory. The references' had like inputs, and are left out with their warnings. The first steps were stopped after six on purpose, which the DFT code can call a failure.", "run_times": ["relaxations with a learned potential, and not DFT (69 atoms): 25 s on one shared H100.", "search for poses with the learned potential PET-MAD-S 1.6.0 and D3 (69 atoms): 852 s on 16 vCPUs (AMD EPYC).", "r²SCAN+rVV10 first steps from several poses in the DFT code, 3 runs (69 atoms): 162 to 302 s each on 8 vCPUs (AMD EPYC, Intel Xeon).", "r²SCAN+rVV10 relaxation, 4 runs (69 atoms): 78 to 409 s each on 8 vCPUs (AMD EPYC, Intel Xeon).", "r²SCAN+rVV10 forces at displaced structures, for vibrations, in the DFT code (69 atoms): 473 s on 8 vCPUs (AMD EPYC).", "r²SCAN+rVV10 single point, 3 runs (69 atoms): 48 to 139 s each on 8 vCPUs (AMD EPYC, Intel Xeon).", "rev-vdW-DF2 relaxation (69 atoms): 150 s on 8 vCPUs (Intel Xeon).", "rev-vdW-DF2 single point (69 atoms): 35 s on 8 vCPUs (AMD EPYC).", "vdW-DF2 relaxation (69 atoms): 137 s on 8 vCPUs (Intel Xeon).", "vdW-DF2 single point (69 atoms): 35 s on 8 vCPUs (AMD EPYC)."]}